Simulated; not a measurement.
{"formula": "HgNpCl3", "space_group": "P-1", "property": "Mössbauer parameters", "of": {"nucleus": "237Np"}, "method": {"name": "r²SCAN+rVV10", "program": "dft", "known_error": "In our tests its isomer shifts missed 6 measured ones by 6 mm/s on average, of a range of 92."}, "notes": ["The parameters are for atoms at rest. They are calculated with harder PAW data than usual. Velocities are for the γ ray of 59.54 keV. The coupling is eQVzz, for the ground level's tabulated quadrupole moment Q of +3886 mb (Stone, IAEA, INDC(NDS)-0833, 2021).", "The isomer shift is against NpAl₂, from the density at the nucleus by a straight line that is fitted to the measured shifts of 6 sites. So few sites, of which only one is in a metal, make the known error itself unsure. The one of Np(VI) was missed by 16 mm/s when it was left out of the fit. We haven't compared this nucleus's calculated couplings with measured ones.", "Spin–orbit coupling is left out, which can move the gradients at and beside Hg and Np. In our tests it moved some heavy elements' by next to nothing, and Bi's in Bi₂Se₃ by over half.", "The gradients are those of the magnetic state, whose order, uneven filling of the orbitals or slight distortion can give a site a gradient or an asymmetry that the structure's symmetry forbids.", "The remaining notes are on the crystal's structure and ground state.", "A partly filled 5f shell has several states in r²SCAN, and a calculation can end in one that is up to 0.1 eV per atom above the lowest, with another gap and another ranking of the magnetic orders.", "The ground state's moments on neptunium are the spins alone, without the orbital moments that spin–orbit coupling brings. The real moments on neptunium, and their order, may be quite different, or they may vanish.", "r²SCAN puts the filled 5f levels of neptunium too high and the empty ones too low, so the real gap may be much wider than r²SCAN's, as it was by 1.5 to 2 eV in our tests of three dioxides.", "With spin–orbit coupling a gap in r²SCAN+rVV10 is usually too narrow, so it needn't be nearer the real one than the gap without.", "r²SCAN+rVV10 can choose the wrong magnetic order, or give one to a crystal that really has none."], "caution": "The crystal's structure or ground state is in some doubt; see the notes after the results.", "structure": {"cell": {"a": 6.952, "b": 7.214, "c": 7.909, "alpha": 86.68, "beta": 124.12, "gamma": 112.12}, "sites": [["Hg", "2i", 0.2435, 0.4814, 0.0115], ["Np", "2i", 0.1497, 0.8113, 0.4644], ["Cl", "2i", 0.2315, 0.4616, 0.4992], ["Cl", "2i", 0.2319, 0.0504, 0.7727], ["Cl", "2i", 0.321, 0.0339, 0.249]], "relaxed_in": "r²SCAN+rVV10", "starting_structure": "a calculated one from the Alexandria database"}, "values": {"sites": {"Np": {"isomer_shift_mm_per_s": 28, "quadrupole_coupling_mm_per_s": null}}}, "ground_state": {"method": "r²SCAN+rVV10", "program": "dft", "energy_above_hull_meV_per_atom": 161, "magnetic_order": "antiferromagnetic"}, "notes_on_the_results": {"notes": ["At Np the calculation gives a quadrupole coupling eQVzz of +43.21 mm/s, from Vzz = +22.1 at 29° to its shortest bond (to Cl) and η = 0.50, with Vzz in 10²¹ V/m².", "No quadrupole coupling is given as a value, since the f shell may be partly filled, and this calculation can't be relied on for which of its orbitals are filled.", "No hyperfine field is given, since at Np it usually comes mostly from the 5f electrons' orbital moment, which needs spin–orbit coupling.", "The remaining notes are on the crystal's structure and ground state.", "The crystal's relaxation moved far from the starting structure.", "The crystal's strongest bonds, judged by their lengths, formed layers before its relaxation, and now form a three-dimensional network."]}, "run_times": {"this_property": ["r²SCAN+rVV10 single point with electric field gradients, with its SCF unconverged, 2 runs (20 atoms, 72 k-points, spin-polarised, 800 eV cutoff): 38 to 73 min each on 16 vCPUs (Intel Xeon).", "r²SCAN+rVV10 single point with electric field gradients (20 atoms, 72 k-points, spin-polarised, 800 eV cutoff): 46 min on 32 vCPUs (Intel Xeon).", "Together these used 54 vCPU-hours."]}}